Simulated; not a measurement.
{"formula": "LiClO4", "space_group": "Pnma", "property": "relaxed structure and ground state", "method": {"name": "RPBE", "program": "dft", "in_general": "The crystal is relaxed with density functional theory in a plane-wave PAW code, using RPBE, a GGA functional, with spin. DFT starts from a learned potential's guess (PET-MAD or PET-OMat) where that lies near the starting structure, and from the starting structure too where the guess goes far. A few collinear magnetic orders are tried wherever a moment survives, and the relaxation keeps the starting symmetry unless such an order lowers it. All this is at 0 K, for perfectly ordered crystals, without zero-point energy, spin–orbit coupling, a Hubbard U or long-range dispersion forces."}, "values": {"volume_Å3_per_atom": 14.13, "density_g_per_cm3": 2.08, "formation_energy_eV_per_atom": -0.406, "band_gap_eV": 5.65, "least_direct_gap_eV": 5.65, "magnetic_order": "none"}, "structure": {"cell": {"a": 8.96, "b": 7.393, "c": 5.118}, "sites": [["Li", "4a", 0, 0, 0], ["Cl", "4c", 0.1799, 0.25, 0.4398], ["O", "4c", 0.1189, 0.25, 0.705], ["O", "4c", 0.3452, 0.25, 0.45], ["O", "8d", 0.1315, 0.0866, 0.3014]], "relaxed_in": "RPBE", "starting_structure": "a measured one from the Crystallography Open Database", "before_relaxation": {"space_group": "Pnma", "cell": {"a": 8.657, "b": 6.913, "c": 4.832}, "sites": [["Li", "4a", 0, 0, 0], ["Cl", "4c", 0.1826, 0.25, 0.4581], ["O", "4c", 0.129, 0.25, 0.7395], ["O", "4c", 0.3499, 0.25, 0.4533], ["O", "8d", 0.1291, 0.0793, 0.3211]]}}, "measured": ["Measured at an unlisted temperature: a = 8.657 Å, b = 6.913 Å and c = 4.832 Å (Wickleder, Zeitschrift für anorganische und allgemeine Chemie 629, 1466, 2003; COD 1536552). The relaxed volume is 17.2% larger. In the measured cell, the relaxed fractional coordinates put every atom within 0.19 Å of its measured place. One Cl atom's 4 nearest O in the measured crystal lie at a mean of 1.44 Å, and in the relaxed one the same atoms lie at a mean of 1.47 Å. Either the calculation or the measurement may be at fault, since published coordinates are often much less sure than the cell."], "notes_on_the_results": {"notes": ["Relaxed LiClO₄: space group Pnma, 24 atoms in the primitive cell, 14.13 Å³ per atom, 2.08 g/cm³", "Neighbours: Li has 6 O (2 at 2.04, 2 at 2.32 and 2 at 2.61 Å, the nearest two 180° apart) [LiO₆ octahedron, uneven bonds, angles 75 to 105°]. Cl has 4 O (1 at 1.46, 2 at 1.47 and 1 at 1.48 Å). O1 has 1 Cl at 1.46 Å and 2 Li at 2.61 Å. O2 has 1 Cl at 1.48 Å and 2 Li at 2.32 Å. O3 has 1 Cl at 1.47 Å and 1 Li at 2.04 Å. The shortest Li–Li distance is 3.70 Å.", "Formation energy: −0.406 eV per atom, from bcc Li (space group Im-3m), Cl₂ molecules and O₂ molecules.", "Magnetism: no moments survive from a start with parallel spins.", "Band gap (RPBE): 5.65 eV, direct, at Γ."]}, "run_times": {"this_calculation": ["The learned potential PET-MAD, first guess at the structure, which DFT may not use (24 atoms): 15 s on 4 vCPUs (AMD EPYC).", "RPBE single point, 2 runs (24 atoms): 17 s (36 k-points, spin-polarised) and 19 s (120 k-points) on 4 vCPUs (Intel Xeon).", "RPBE relaxation (24 atoms, 36 k-points, 9 steps): 33 s on 4 vCPUs (Intel Xeon).", "RPBE relaxation (24 atoms, 45 k-points, 2 steps): 5 s on 16 vCPUs (AMD EPYC).", "RPBE single point with band energies (24 atoms, 45 k-points, bands at 55 k-points): 22 s on 16 vCPUs (AMD EPYC).", "RPBE single point with band energies (24 atoms, 45 k-points, bands at 4 k-points): 11 s on 4 vCPUs (Intel Xeon).", "Together these used 14 vCPU-minutes."]}}